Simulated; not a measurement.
{"formula": "HfCoBN", "space_group": "P4/nmm", "property": "electric field gradients and quadrupole couplings", "method": {"name": "r²SCAN", "program": "dft", "known_error": "In our tests on 74 crystals, none a known magnet or with a U, 83 quadrupole couplings lay typically 10% from the measured ones, but small ones can be far off, and in four salts with nearly degenerate d orbitals Fe's Mössbauer splittings were mostly 1.6 to 3 times too large."}, "notes": ["The gradients are for atoms at rest. Vzz is the tensor's principal value of largest size. A coupling is the size of eQVzz/h, for the isotope's tabulated quadrupole moment Q (Stone, IAEA, INDC(NDS)-0833, 2021).", "Spin–orbit coupling is left out, which can move the gradients at and beside Hf. In our tests it moved some heavy elements' by next to nothing, and Bi's in Bi₂Se₃ by over half.", "The gradients are those of the magnetic state, whose order, uneven filling of the orbitals or slight distortion can give a site a gradient or an asymmetry that the structure's symmetry forbids. Where it makes a site's atoms differ, the largest is given. An NQR line leaves out the hyperfine field of that order, which would split it.", "The remaining notes are on the crystal's structure and ground state.", "r²SCAN puts the magnetic metals Cr, Fe and Co too low in energy beside many of their compounds, so this crystal's energy above the hull may be too high."], "caution": "Some of these results are doubtful; see the notes after them.", "values": {"sites": {"Hf": {"Vzz_1e21_V_per_m2": -27.5, "asymmetry": 0.0, "isotope": "177Hf", "quadrupole_coupling_size_MHz": 2240, "highest_NQR_line_MHz": 480}, "Co": {"Vzz_1e21_V_per_m2": 5.32, "asymmetry": 0.01, "isotope": "59Co", "quadrupole_coupling_size_MHz": 54.0, "highest_NQR_line_MHz": 11.6}, "B": {"Vzz_1e21_V_per_m2": -0.33, "asymmetry": 0.0, "Vzz_axis": "along c (towards a neighbouring N)", "isotope": "11B", "quadrupole_coupling_size_MHz": 0.319, "highest_NQR_line_MHz": 0.16}, "N": {"Vzz_1e21_V_per_m2": -1.01, "asymmetry": 0.0, "isotope": "14N", "quadrupole_coupling_size_MHz": 0.498, "highest_NQR_line_MHz": 0.374}}}, "structure": {"origin_choice": 2, "cell": {"a": 3.33, "c": 7.14}, "sites": [["Hf", "2c", 0.25, 0.25, 0.3184], ["Co", "2a", 0.75, 0.25, 0], ["B", "2c", 0.25, 0.25, 0.8407], ["N", "2c", 0.25, 0.25, 0.6276]], "relaxed_in": "r²SCAN", "starting_structure": "a calculated one from the Alexandria database"}, "ground_state": {"method": "r²SCAN", "program": "dft", "energy_above_hull_meV_per_atom": 117, "magnetic_order": "antiferromagnetic", "kind_of_order_is_decided_in_this_method": false}, "notes_on_the_results": {"notes": ["By Löwdin's projections, B's p orbital along the axis of Vzz holds 0.84 electrons, and the two across it 0.94 each on average. These counts move charge from anions to cations, so they compare only between sites with like neighbours, and to about 0.03 electron. In our tests an imbalance of under 0.2 electron followed the gradient poorly.", "At Hf, Co and N, a coarser mesh of k-points may change the gradient by up to a quarter, or by 0.04 × 10²¹ V/m² where it is small.", "The remaining notes are on the crystal's structure and ground state.", "The magnetic order is undecided, since the lowest states are too close to rank with confidence. DFT often gives a metal weak moments that the real one lacks, so this one's may not be real."]}, "run_times": {"this_property": ["r²SCAN single point with electric field gradients, 2 runs (16 atoms, spin-polarised): 35 s (576 k-points) and 59 s (1,200 k-points) on 16 vCPUs (AMD EPYC).", "r²SCAN single point (16 atoms, 576 k-points, spin-polarised): 2.2 min on 16 vCPUs (Intel Xeon).", "Together these used 60 vCPU-minutes."]}}